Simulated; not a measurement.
{"formula": "MnScGaS4", "space_group": "Pnma", "property": "magnetic ordering temperature, exchange couplings and magnons", "method": {"name": "r²SCAN fit to collinear orders' energies, with a classical Monte Carlo", "program": "The DFT code and UppASD 6.0.2", "known_error": "On insulators in our tests, it came within a quarter of the measured ordering temperature for 8 of 17, and was mostly too high."}, "notes": ["The couplings are from the energies of collinear orders, with the relaxed crystal held. 12 runs were made, in cells of up to 56 atoms. The k-meshes have 8 to 18 points.", "The Curie–Weiss temperature is much rougher than an ordering temperature, and can have the wrong sign where couplings compete.", "With the same couplings, quantum spins S would have mean-field and Curie–Weiss temperatures (S + 1)/S times as large as these classical ones.", "For Cr, Mn, Fe and Ni, r²SCAN's couplings are about 1.2 to 2.2 times too strong (judging by Alaei et al., arXiv:2504.15764). Classical spins order too low, which partly hides that in the temperature.", "The remaining notes are on the crystal's structure and ground state.", "r²SCAN can choose the wrong magnetic order, or give one to a crystal that really has none."], "caution": "Some of these results are doubtful; see the notes after them.", "structure": {"cell": {"a": 12.832, "b": 7.389, "c": 6.089}, "sites": [["Mn", "4a", 0, 0, 0], ["Sc", "4c", 0.2336, 0.25, 0.5034], ["Ga", "4c", 0.4115, 0.25, 0.9247], ["S", "4c", 0.0706, 0.25, 0.7434], ["S", "4c", 0.4098, 0.25, 0.2905], ["S", "8d", 0.1687, 0.5113, 0.2519]], "relaxed_in": "r²SCAN", "starting_structure": "a calculated one from the Materials Project"}, "values": {"neel_temperature_K": null}, "ground_state": {"method": "r²SCAN", "program": "dft", "energy_above_hull_meV_per_atom": 21, "magnetic_order": "antiferromagnetic"}, "notes_on_the_results": {"notes": ["The fit is too poor for any of the figures below to be given as a value. Such a misfit comes from couplings of more than two spins, from orbitals that are filled differently in different orders, or from longer couplings than could be fitted.", "They are fitted to E = −Σ J e·e over pairs of unit vectors, so a positive J favours parallel spins. There are 5 couplings, out to 7.4 Å, which take in those of longer bonds. Of the couplings, 3 are too small to tell from none, and taken as none. The fit misses the energies by 1.1 meV per spin, where those energies span 7.1 meV per spin. The spins are Mn 5.0 μB, by the orders' net moments.", "The chief couplings in meV, each with the first atom's number of such neighbours and how their spins lie: Mn–Mn −1.92 (2 at 3.69 Å, opposed), −0.53 (4 at 7.12 Å, opposed).", "All of one atom's couplings add up to: Mn +5.95 meV. In such a sum each counts as positive where it favours this order. In the model, parallel spins lie 5.9 meV per spin above this order, with the structure held.", "In the model this order is stable against every small turn, so no spiral, canting or other order lies lower.", "In a classical Monte Carlo (UppASD) it orders at 11 K, against 23 K in mean field. In one direction its order has next to no stiffness, since its layers or chains are hardly coupled or since couplings cancel, and a lone layer or chain of such spins never quite orders. So the Monte Carlo's figure is only an estimate: the temperature at which the order spreads across the finite sample that was simulated, or across one of its layers. Whether and where the real crystal orders would depend on its anisotropy and on quantum fluctuations, which are left out. The Curie–Weiss temperature is −23 K for these classical spins.", "Magnons, by UppASD's linear spin-wave theory without anisotropy: their band is 2.4 meV wide, and long waves travel at 1.3 km/s in the fastest direction. The long waves' speed in the slowest direction couldn't be settled.", "The remaining notes are on the crystal's structure and ground state.", "Without a U, the gap in r²SCAN of a compound with moments on an open d shell can be several times too narrow."]}, "run_times": {"this_property": ["r²SCAN single point, 11 runs (spin-polarised): from 7 s (28 atoms, 18 k-points) to 58 s (56 atoms, 8 k-points) on 16 vCPUs, summing to 5.1 min.", "r²SCAN single point (28 atoms, 18 k-points, spin-polarised): 38 s on 4 vCPUs (Intel Xeon).", "UppASD, classical Heisenberg Monte Carlo temperature scan with the model's ground state and spin waves (4 spins and 12 couplings per cell, supercells of some thousands of spins): 33 s on 16 vCPUs (AMD EPYC).", "Together these used 93 vCPU-minutes."]}}